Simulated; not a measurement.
{"formula": "Ba3SrNb2O9", "space_group": "P6_3/mmc", "property": "Seebeck coefficient against doping and temperature", "of": {"carriers": "electrons"}, "method": {"name": "Boltzmann equation at a constant relaxation time, on r²SCAN's bands with spin–orbit coupling", "program": "The DFT code and BoltzTraP2 26.3.1", "known_error": "In our only tests with gaps over 1 eV in r²SCAN, on three oxides and TiCoSb, whose gaps reach 2.2 eV, it fell short of all 14 measured coefficients, typically by a third. Our checks add no k-points between the lines that a note describes, so a value can occasionally be off by several times what they show, above all where many bands cross near an edge, as in a supercell."}, "notes": ["Each mass is that of one parabolic band with as many electrons and the same conductivity or Seebeck coefficient.", "The values without an axis are for grains of all orientations side by side.", "While one sign of carrier conducts, the coefficient depends on how the relaxation time changes with energy, and not on its length. The second set of values has scattering in proportion to the density of states, which in doped crystals missed measurements by more, nearly always falling short, and sometimes had the wrong sign.", "Doping only moves the Fermi level in the static crystal's bands, which is crude at 10²¹ per cm³. Phonon drag and polarons are left out, and whether the crystal can be so doped or so heated isn't calculated.", "The remaining notes are on the crystal's structure and ground state.", "A real form can lie above another if it is made at high pressure or temperature. DFT can also misrank two forms, as r²SCAN puts rutile above anatase, and hcp Co above bcc.", "In a wide-gap oxide of Ti, V, Nb, Ta, Mo or W, the gap in r²SCAN is typically 0 to 15% below the measured edge of absorption, by our tests."], "caution": "Some of these results are doubtful; see the notes after them.", "structure": {"cell": {"a": 6.022, "c": 15.871}, "sites": [["Ba", "2b", 0, 0, 0.25], ["Ba", "4f", "1/3", "2/3", 0.1257], ["Sr", "2a", 0, 0, 0], ["Nb", "4f", "1/3", "2/3", 0.6559], ["O", "6h", 0.5167, 0.0334, 0.25], ["O", "12k", 0.1728, 0.3456, 0.6026]], "relaxed_in": "r²SCAN", "starting_structure": "a calculated one from the Materials Project"}, "values": {"net_doping_per_cm3": [1e+18, 1e+19, 1e+20, 1e+21], "seebeck_coefficient_microvolt_per_K": {"300 K": [-672, -475, -284, -114], "600 K": [-754, -556, -358, -165], "900 K": [-789, -590, -392, -195]}, "seebeck_coefficient_with_scattering_by_density_of_states_microvolt_per_K": {"300 K": [-566, -369, -184, -72], "600 K": [-692, -494, -300, -132], "900 K": [-752, -554, -357, -172]}, "seebeck_coefficient_by_axis_microvolt_per_K": {"a": {"300 K": [-676, -478, -286, -114], "600 K": [-755, -557, -359, -165], "900 K": [-790, -592, -394, -196]}, "c": {"300 K": [null, null, null, null], "600 K": [null, null, null, null], "900 K": [null, null, null, null]}}, "conductivity_over_relaxation_time_1e18_per_ohm_m_s": {"300 K": [0.015, 0.15, 1.4, 13], "600 K": [0.012, 0.12, 1.2, 10], "900 K": [0.0096, 0.096, 0.95, 8.8]}, "conductivity_over_relaxation_time_by_axis_1e18_per_ohm_m_s": {"a": {"300 K": [0.015, 0.15, 1.5, 13], "600 K": [0.012, 0.12, 1.2, 11], "900 K": [0.01, 0.1, 1.0, 9.2]}, "c": {"300 K": [null, null, null, null], "600 K": [null, null, null, null], "900 K": [null, null, null, null]}}, "fermi_level_above_the_conduction_band_bottom_eV": {"300 K": [-0.13, -0.07, 0.0, 0.08], "600 K": [-0.33, -0.21, -0.09, 0.05], "900 K": [-0.55, -0.37, -0.19, 0.01]}, "conductivity_mass_in_electron_masses": {"300 K": [1.9, 1.9, 1.9, 2.2], "600 K": [2.4, 2.4, 2.4, 2.7], "900 K": [2.9, 2.9, 3.0, 3.2]}, "seebeck_mass_in_electron_masses": {"300 K": [4.0, 4.0, 4.2, 4.2], "600 K": [3.8, 3.8, 3.8, 3.5], "900 K": [3.3, 3.3, 3.3, 3.1]}, "highest_power_factor_over_relaxation_time_1e10_W_per_m_K2_s": {"300 K": 18, "600 K": 29, "900 K": 33}, "doping_at_that_power_factor_per_cm3": {"300 K": 6e+20, "600 K": 8e+20, "900 K": 1e+21}, "seebeck_coefficient_at_that_power_factor_microvolt_per_K": {"300 K": -155, "600 K": -181, "900 K": -195}, "gap_of_these_bands_eV": 3.93}, "ground_state": {"method": "r²SCAN", "program": "dft", "energy_above_hull_meV_per_atom": 13, "magnetic_order": "none"}, "notes_on_the_results": {"notes": ["The bands have a gap of 3.93 eV, against a gap of 3.94 eV without spin–orbit coupling.", "The sums count the calculated bands' states within 1.2 eV of the band edges, with BoltzTraP2's limit on the Fermi function's argument (fd._FD_XMAX) set to 60. For the second set, our script finds the mean squared velocity at each energy in bins of 0.005 meV, on up to eight randomly shifted k-meshes.", "BoltzTraP2 interpolated the bands from 84 k-points that symmetry leaves distinct, and misses further points near the edges by about 2 meV. The crystal's lattice planes lie up to 15.9 Å apart, so each k-point near a band edge was put on a line of 12 across the zone, at right angles to those planes. As a check, the sums were repeated with lines of half as many, and with a Fourier series that is smoother from one line to the next, each time with other random shifts. That changes the given tables of Seebeck coefficients and conductivities by 4% or less, with a coefficient's size taken as at least 86 μV/K and at most 500. Any that it changes by over 5%, or doesn't give, is null, as is an axis's coefficient wherever its conductivity is. So is any mass or power factor that rests on one, or itself changes by over 10%, or whose best doping isn't settled.", "The highest power factor is sought among the dopings of 10¹⁷ to 10²¹ per cm³ that give the coefficient the carriers' own sign, and leave the Fermi level within 0.5 eV of the gap. At 900 K it is still rising at one of those limits.", "The remaining notes are on the crystal's structure and ground state.", "The crystal lies 13 meV per atom above another structure of this formula, a measured one (COD 2020161) in space group P6_3/m."]}, "run_times": {"this_property": ["r²SCAN+SOC single point with band energies, 2 runs (30 atoms, 32 k-points): 29 s (bands at 14 k-points) and 32 s (bands at 36 k-points) on 16 vCPUs (AMD EPYC).", "r²SCAN+SOC single point with band energies (30 atoms, 32 k-points, bands at 64 k-points): 64 s on 16 vCPUs (Intel Xeon).", "BoltzTraP2, band interpolation and Boltzmann transport, 3 runs (30 atoms, 32 bands): from 30 s to 33 s (both of those: 84 irreducible k-points) on 4 vCPUs (AMD EPYC), summing to 96 s.", "Together these used 40 vCPU-minutes."]}}